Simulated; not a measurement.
{"formula": "In2SiSeS2", "space_group": "C2/m", "property": "refractive index and optical absorption", "method": {"name": "r²SCAN+rVV10 by independent particles, moved to HSE06's gap, without excitons, local fields, phonons or spin–orbit coupling", "program": "dft", "known_error": "In our tests on 54 crystals with direct gaps over 1.2 eV, it missed the refractive index measured below the gap by 3% on average, while Abbe numbers were about a quarter too high, and absorption near the edge was often only half the measured."}, "notes": ["The onsets share the error of HSE06's gap. In our tests on 150 semiconductors to which it gave 1 to 4 eV, HSE06 missed the measured gap by 0.3 eV on average, and was up to about 1 eV too narrow in ionic ones.", "Coordinates of k are in the reciprocal axes of the conventional cell."], "caution": "The crystal's structure or ground state is in some doubt; see the notes after the results.", "values": {"refractive_index_at_long_wavelengths": 3.0, "electronic_permittivity": 9.01, "refractive_index_at_589_nm": 3.65, "refractive_index_at_589_nm_by_polarisation": {"at 13° from a": 3.53, "along b": 3.57, "at 45° from c": 3.87}, "birefringence_at_long_wavelengths": 0.207, "birefringence_at_589_nm": 0.346, "abbe_number": null, "onset_of_direct_absorption_at_1_per_μm_eV": 1.58, "onset_above_band_gap_eV": 0.21, "onset_of_direct_absorption_at_10_per_μm_eV": 2.02, "direct_absorption_at_589_nm_per_μm": 11, "efficiency_of_an_ideal_solar_cell_0.5_μm_thick_by_direct_absorption_percent": 27.2}, "structure": {"cell": {"a": 12.191, "b": 6.581, "c": 9.12, "beta": 121.09}, "sites": [["In", "4i", 0.1176, 0, 0.4053], ["In", "4i", 0.2938, 0, 0.1717], ["Si", "4i", 0.3899, 0, 0.8285], ["Se", "4i", 0.4097, 0, 0.5965], ["S", "4g", 0, 0.2542, 0], ["S", "4i", 0.1981, 0, 0.7644]], "relaxed_in": "r²SCAN+rVV10", "starting_structure": "a calculated one from the Open Quantum Materials Database"}, "ground_state": {"method": "r²SCAN+rVV10", "program": "dft", "energy_above_hull_meV_per_atom": 132, "magnetic_order": "none"}, "notes_on_the_results": {"notes": ["Every transition is moved up by 0.28 eV, which makes the least direct gap 1.39 eV, as in HSE06. That is also its band gap, to within 0.02 eV.", "The transition across r²SCAN+rVV10's least direct gap, at a point near k = (0, 0.53, 0), is weak: its Kane energy 2|p|²/m is 0.06 eV, as a mean over polarisations. The first transition at that point whose mean Kane energy is 1 eV or more lies 1.05 eV higher.", "Some polarisation reaches 1 per μm at 1.52 eV, and at 1.78 eV all of them do, a spread of 0.26 eV. The first polarisation lies at 22° from a and the last at 50° from c, 87° apart.", "Up to 8 eV, the mean ε₂, smoothed by 0.1 eV, has a peak of 12 at 4.0 eV.", "Light of 589 nm lies above the direct gap, so the index there is the real part of a complex one, which we haven't tested and which can change fast with the wavelength. The mean index doesn't rise from 656 nm to 486, where it is 3.69 and 3.62, so it has no Abbe number.", "Sunlight (AM1.5G) offers 33.9 mA/cm² above the band gap of 1.37 eV, of which a film 500 nm thick on a mirror, with no reflection at its front, absorbs 27.6. With only the radiative loss of a perfect absorber with that gap, a film's efficiency would be 27.2%.", "The remaining notes are on the crystal's structure and ground state.", "At its size, the gap in r²SCAN+rVV10 is typically 20 to 40% too narrow, by our tests, and can be under half the real one."]}, "run_times": {"this_property": ["HSE06 single point with band energies (12 atoms, 48 k-points, bands at 6 k-points): 23 s on 16 vCPUs (AMD EPYC).", "r²SCAN+rVV10 single point with independent-particle optics (12 atoms, 60 k-points, 115 bands, k·p interpolation between the k-points): 66 s on 4 vCPUs (AMD EPYC).", "r²SCAN+rVV10 single point with independent-particle optics (12 atoms, 60 k-points, 1 k-point for the optics, 19 empty bands): 37 s on 4 vCPUs (AMD EPYC).", "Together these used 13 vCPU-minutes."]}}